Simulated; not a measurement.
{"formula": "MgPtF6", "space_group": "C2/m", "property": "band gap", "method": {"name": "HSE06, without phonons or spin–orbit coupling, but for the values that name the coupling", "program": "dft", "known_error": "We have no test on such crystals, and in our tests on nine compounds of Pd, Pt or Ir without moments, none an oxide, fluoride or chloride, HSE06 missed the measured gap by 0.3 eV on average, either way."}, "notes": ["If this gap lies between the filled and the empty d levels of Pt, excitations within that shell can absorb light far below it.", "The change that spin–orbit coupling makes to the gap is from HSE06 made self-consistent with it.", "Coordinates of k are in the reciprocal axes of the conventional cell."], "caution": "The crystal's structure or ground state is in some doubt; see the notes after the results.", "values": {"band_gap_eV": 4.61, "gap_type": "indirect", "valence_top_at": "zone-boundary point k = (0.5, 0.5, −0.5)", "conduction_bottom_at": "zone-boundary point k = (0, 1, 0.5)", "least_direct_gap_eV": 4.73, "least_direct_gap_at": "zone-boundary point k = (0.5, 0.5, −0.5)", "band_gap_with_spin_orbit_eV": 4.57, "least_direct_gap_with_spin_orbit_eV": 4.66}, "structure": {"cell": {"a": 4.947, "b": 8.172, "c": 4.953, "beta": 103.25}, "sites": [["Mg", "2a", 0, 0, 0], ["Pt", "2d", 0, 0.5, 0.5], ["F", "4i", 0.2455, 0, 0.7429], ["F", "8j", 0.2391, 0.3472, 0.7475]], "relaxed_in": "r²SCAN+rVV10", "starting_structure": "a calculated one from the Alexandria database"}, "ground_state": {"method": "r²SCAN+rVV10", "program": "dft", "energy_above_hull_meV_per_atom": 51, "band_gap_eV": 2.91, "band_gap_with_spin_orbit_eV": 2.85, "magnetic_order": "none"}, "notes_on_the_results": {"notes": ["The remaining notes are on the crystal's structure and ground state.", "The crystal lies 51 meV per atom above another structure of this formula, one built by analogy with a form of MgPdF₆, in space group R-3."]}, "run_times": {"this_property": ["HSE06 single point with band energies, 2 runs (8 atoms): 7 s (36 k-points, bands at 1 k-point) and 12 s (96 k-points, bands at 8 k-points) on 16 vCPUs (AMD EPYC).", "HSE06+SOC single point with band energies (8 atoms, 36 k-points, bands at 1 k-point): 21 s on 16 vCPUs (AMD EPYC).", "Together these used 11 vCPU-minutes."]}}